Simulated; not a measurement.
{"formula": "ZrAs2", "space_group": "Pnma", "property": "optical response and colour of a metal", "method": {"name": "r²SCAN", "program": "dft", "known_error": "In our tests on 21 metals, its reflectance near 633 nm missed the measured one by 4 percentage points in the median, but by 19 to 28 in copper, TiN and AuAl₂, and in an earlier test by 38 in VN."}, "notes": ["The spectrum is that of independent particles, without local fields or spin–orbit coupling. The free electrons' damping isn't calculated, but taken as 0.1 eV. The transitions between bands are smeared by 0.1 eV, and their lifetimes, which would smooth peaks and dips, are left out.", "A reflectance is a flat surface's at normal incidence, and the colour is that of its mirror reflection in daylight. They and ε are means over polarisations. The film is free-standing and has that mean ε, and the sunlight is AM1.5G. The sphere is far smaller than the wavelength, and a value for a range is a mean over photon energy. The dip is the lowest clear local minimum from 390 to 750 nm, and its place is only rough.", "The lowest plasmon is taken as the first energy at which ε₁ rises through zero with an ε₂ under 2, or under 5 if that zero is sharp. The strongest peak of energy loss can lie far higher. Over 8 eV ε₁ often grazes zero, so the plasmon can be many eV wide, and another zero could have counted. Its energy hasn't been tested against measurement."], "caution": "The crystal's structure or ground state is in some doubt; see the notes after the results.", "values": {"unscreened_plasma_energy_of_free_electrons_eV": 1.84, "least_unscreened_plasma_energy_over_polarisations_eV": 1.18, "polarisation_of_plasmon_and_onset": "along a", "lowest_plasmon_eV": 18.87, "interband_onset_eV": null, "reflectance_percent": {"450 nm": 52, "550 nm": 51, "633 nm": 50, "650 nm": 49}, "permittivity_at_633_nm": {"ε1": 16, "ε2": 20}, "dip_in_reflectance": {"wavelength_nm": 670, "reflectance_percent": 49}, "interband_ε2": {"0.5 eV": 28, "0.75 eV": 32, "1 eV": 32, "1.25 eV": 23, "1.5 eV": 21, "2 eV": 20, "3 eV": 24, "5 eV": 14}, "colour_CIELAB": {"L*": 76, "a*": 0, "b*": -1, "C*": 1}, "sunlight_absorbed_by_an_opaque_piece_percent": 48, "daylight_through_a_10_nm_film_percent": 19, "width_of_hyperbolic_range_eV": 0.0, "absorption_of_a_small_sphere_in_water_um2_per_um3": {"400 to 700 nm": 7.8, "700 to 1350 nm": 3.4}, "mean_interband_ε2_from_800_to_2500_nm": 28}, "structure": {"cell": {"a": 6.831, "b": 3.714, "c": 9.087}, "sites": [["Zr", "4c", 0.225, 0.25, 0.1612], ["As", "4c", 0.0844, 0.25, 0.8514], ["As", "4c", 0.1179, 0.25, 0.458]], "relaxed_in": "r²SCAN", "starting_structure": "a measured one from the Crystallography Open Database"}, "ground_state": {"method": "r²SCAN", "program": "dft", "energy_above_hull_meV_per_atom": 0, "magnetic_order": "none"}, "notes_on_the_results": {"notes": ["The free electrons' plasma energy is 1.84 eV (2.1 along a, 2.1 along b and 1.2 along c). The plasmon is given for light polarised along a, where the crystal conducts best. That polarisation's ε₁ first rises through zero at 0.24 eV, but with an ε₂ of 59 that is too damped to count as a plasmon. The lowest zero that is sharp, or has little loss, is the plasmon at 18.87 eV.", "Up to 8 eV, the mean ε₂ of the transitions between bands has local peaks of 32 at 0.8 eV and 26 at 3.2 eV. For light polarised along a, the ε₂ of the transitions between bands is already over 1 at 0.3 eV, the lowest energy that is looked at, so no onset is given. A clear window, in which it stays under 1 just above the plasmon, is looked for only where the plasmon lies under 5 eV.", "The absorption of a small sphere of it in water has no strong, clear peak between 0.5 and 5 eV, but rises to 36 μm² per μm³ by 5 eV. The sphere's plasmon needs ε₁ near −3.5 and a small ε₂.", "From 3.58 eV to 3.99 eV, ε₁ is negative for one polarisation and positive for another, and that is the widest of several such stretches. But to count as hyperbolic it has to be larger in size than ε₂ in both, and no such range is 0.05 eV wide. Within that stretch it comes nearest at 3.88 eV, where ε is 2.1 + 25i along a, −1.6 + 21i along b and 0.92 + 19i along c.", "The remaining notes are on the crystal's structure and ground state.", "Learned potentials relaxed some other structures of this formula and put them higher, and DFT didn't calculate them, so one may still be lower."]}, "run_times": {"this_property": ["r²SCAN single point with independent-particle optics (12 atoms, 270 k-points, 87 empty bands): 74 min on 4 vCPUs (AMD EPYC)."]}}